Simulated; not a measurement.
{"formula": "MgMoO4", "space_group": "C2/m", "property": "relaxed structure and ground state", "method": {"name": "LAK", "program": "VASP 6.6.1", "in_general": "The crystal is relaxed with density functional theory in VASP, a plane-wave PAW code, using LAK, a meta-GGA functional, with spin. DFT starts from a learned potential's guess (PET-MAD or PET-OMat) where that lies near the starting structure, and from the starting structure too where the guess goes far. A few collinear magnetic orders are tried wherever a moment survives, and the relaxation keeps the starting symmetry unless such an order lowers it. All this is at 0 K, for perfectly ordered crystals, without zero-point energy, spin–orbit coupling, a Hubbard U or long-range dispersion forces. VASP gives the energies, forces and stresses, and our own optimiser moves the atoms and the cell, with the stress corrected for the finite cutoff."}, "structure": {"cell": {"a": 10.298, "b": 9.285, "c": 7.031, "beta": 106.99}, "sites": [["Mg", "4g", 0, 0.1786, 0], ["Mg", "4i", 0.2007, 0, 0.3579], ["Mo", "4h", 0, 0.2512, 0.5], ["Mo", "4i", 0.2713, 0, 0.9064], ["O", "4i", 0.1405, 0, 0.0397], ["O", "4i", 0.2014, 0, 0.6461], ["O", "8j", 0.0422, 0.1527, 0.3041], ["O", "8j", 0.1334, 0.3436, 0.026], ["O", "8j", 0.1422, 0.3565, 0.6096]], "relaxed_in": "LAK", "starting_structure": "a measured one from the Crystallography Open Database", "before_relaxation": {"space_group": "C2/m", "cell": {"a": 10.157, "b": 9.246, "c": 7.03, "beta": 105.9}, "sites": [["Mg", "4g", 0, 0.1766, 0], ["Mg", "4i", 0.1986, 0, 0.3593], ["Mo", "4h", 0, 0.2534, 0.5], ["Mo", "4i", 0.2712, 0, 0.9047], ["O", "4i", 0.1393, 0, 0.0383], ["O", "4i", 0.2003, 0, 0.6318], ["O", "8j", 0.0387, 0.1513, 0.3036], ["O", "8j", 0.1309, 0.3482, 0.0225], ["O", "8j", 0.1342, 0.3573, 0.6113]]}}, "values": {"volume_Å3_per_atom": 13.39, "density_g_per_cm3": 3.81, "formation_energy_eV_per_atom": -2.582, "band_gap_eV": 4.14, "least_direct_gap_eV": 4.18, "magnetic_order": "none"}, "measured": ["Measured at 293 K: a = 10.157 Å, b = 9.246 Å, c = 7.030 Å and β = 105.90° (Gemmi et al., Journal of Applied Crystallography, 2015; COD 2300504). The relaxed volume is 1.3% larger. In the measured cell, the relaxed fractional coordinates put every atom within 0.10 Å of its measured place."], "notes_on_the_results": {"notes": ["Relaxed MgMoO₄: space group C2/m, 24 atoms in the primitive cell, 13.39 Å³ per atom, 3.81 g/cm³", "Neighbours: Mg1 and Mg2 have 6 O at 2.02 to 2.16 Å [MgO₆ octahedron, angles 80 to 99°]. Mo1 and Mo2 have 4 O at 1.74 to 1.85 Å [MoO₄ tetrahedron, angles 105 to 119°]. O1 has 1 Mo at 1.85 Å and 3 Mg (1 at 2.14 and 2 at 2.16 Å). O2, O4 and O5 have 1 Mo at 1.74 to 1.76 Å and 1 Mg at 2.02 to 2.06 Å. O3 has 1 Mo at 1.81 Å and 2 Mg at 2.07 and 2.11 Å. The shortest Mg–Mg distance is 3.21 Å and Mg–Mo 3.45 Å.", "Formation energy: −2.582 eV per atom, from hcp Mg (space group P6_3/mmc), bcc Mo (space group Im-3m) and O₂ molecules.", "Magnetism: no moments survive from a start with parallel spins.", "Band gap (LAK): 4.14 eV, indirect, from the zone-boundary point k = (1, 0, 0) to Γ. The least direct gap is 4.18 eV, at Γ. Here k is in the reciprocal axes of the conventional cell."]}, "run_times": {"this_calculation": ["VASP, LAK single point (24 atoms, 18 k-points, spin-polarised, light settings): 5.4 min on 4 vCPUs (AMD EPYC).", "VASP, LAK single point (24 atoms, 75 k-points): 2.9 min on 16 vCPUs (Intel Xeon).", "The learned potential PET-OMat, finite-difference Hessian to precondition DFT's relaxation (24 atoms): 16 s on 4 vCPUs (Intel Xeon).", "VASP, LAK relaxation (24 atoms, 18 k-points, 5 steps): 5.6 min on 16 vCPUs (Intel Xeon).", "VASP, LAK single point with band energies (24 atoms, 36 k-points, bands at 131 k-points): 19 min on 16 vCPUs (AMD EPYC).", "Together these used 7.8 vCPU-hours."]}}